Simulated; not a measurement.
{"subject": "Diffusion of one Ti adatom on bare C54-TiSi₂(001)", "series": ["Adatoms on bare C54-TiSi₂(001), in which the adatom changes", "Ti adatoms on bare faces of compounds and semiconductors, in which the substrate changes"], "substrate": "The cell has Ti₃₂Si₆₄ and one adatom, in 12.55 × 12.62 Å at 98°, and is 22.0 Å high. The slab was cut from the bulk crystal, with 4 atomic layers. The lowest 2 are held at the bulk's places. Its lattice constants are r²SCAN+rVV10's. This four-layer slab takes a slight (2×1) distortion, which is calculated and not a measured one. This clean face is only metastable. The clean slab was relaxed in each semilocal method, also from one random shake, which found nothing lower by over 0.02 eV.", "method": {"r²SCAN+rVV10": "Plane-wave PAW in the DFT code, with a cutoff of 450 eV (the middle of a smooth one), 3 × 3 k-points centred on Γ, Gaussian smearing of 0.15 eV extrapolated to zero, and a dipole correction. Spin is collinear, with a free moment. Each site and saddle is converged to 0.03 eV/Å on DFT's own forces, and each saddle's DFT curvature along its path is negative or nearly zero, unless a doubt says otherwise. Forces had an SCF tolerance of 1e-6 eV an atom, which is looser than the default. Each energy had the default, and the program's search for lower electronic states.", "rev-vdW-DF2": "Converged in the same way in the same cell, with a cutoff of 420 eV. r²SCAN+rVV10's points didn't give its barriers, so it had a search of its own, from those paths.", "RPBE": "Converged in the same way in the same cell, with a cutoff of 420 eV. r²SCAN+rVV10's points didn't give its barriers, so it had a search of its own, from those paths.", "search": "The learned potential PET-MAD-S v1.6.0, corrected to this case's 361 r²SCAN+rVV10 points, proposed the structures. From 14 unlike places it found 36 sites and traced 130 paths between sites. Exchange with the surface's atoms isn't covered. Every energy here is DFT's, but which sites a saddle joins, and the stability of each point in other directions, rest on that corrected potential.", "left_out": "The energies have no zero-point or thermal part, and no spin–orbit coupling. The cell is neutral, and the surface has no defects but those named."}, "known_errors": ["Against 87 measured barriers on flat faces, mostly of metals, r²SCAN+rVV10's median error is 26% (0.08 eV), more often too high than too low, which misses our mark of 20%. Between cases that share an adatom or a substrate and differ by over 0.1 eV, it has the right order in 169 of 186 pairs, with a mean error of 47% of the mean difference. The measurements have errors too, and those of different laboratories sometimes differ severalfold. Only 9 of them aren't on metals (Ge(001), Si(001), TiO2(110), graphene), and there the median error is 31% (0.09 eV), or 26% in PBEsol.", "Against 26 measured adsorption energies of metal atoms, nearly all on metals, r²SCAN+rVV10's median error is 26% (0.53 eV; always guessing the measured median gives 15%), and it binds too strongly in 21. That misses our mark of 10%.", "A harder search from other starts, begun on another potential, was made for 19 random cases of this sort (4 slower ones, on the less symmetric faces above all, had not ended, and may do worse). It changed 1 of 18 barriers by over 0.03 eV (+0.12 eV), and 3 more had a value in only one of the searches. Rearranged structures are only met by chance, and it met one over 0.1 eV below the usual search's lowest in 4 of those cases. In one its lowest site was 0.1 eV (3%) lower.", "Thicker or wider slabs of this sort weren't tried with an adatom."], "meanings": "An adsorption energy is from the clean slab and the free atom, and is negative where the atom binds. A barrier for hopping is the highest saddle on the lowest route that was found from the adatom's lowest site to a copy of it, less that site's energy. A structure counts as rearranged, and not as a site, if an atom of the slab has left its place, or if the adatom lies over 2 Å below where it would touch the slab from above (by covalent radii).", "doubts": ["Some of these results are doubtful; see the notes after them."], "energies_eV": {"barrier for hopping, in the easiest direction": {"r²SCAN+rVV10": 0.788, "rev-vdW-DF2": 0.357}, "barrier for hopping, in any other direction": {"r²SCAN+rVV10": 0.801, "rev-vdW-DF2": 0.36}, "adsorption energy": {"r²SCAN+rVV10": -4.468, "rev-vdW-DF2": -4.508, "RPBE": -3.837}, "adsorption energy in the rearranged structure": {"r²SCAN+rVV10": -7.204}}, "not_found": ["The barrier for hopping in the easiest direction isn't given in RPBE, as RPBE's lowest route runs below the site from which it starts, by 0.44 eV on the corrected potential, so the atom may be trapped on the way. That route's top lies 0.60 eV above the site.", "The barrier for hopping in any other direction isn't given in RPBE, as RPBE's lowest route runs below the site from which it starts, by 0.44 eV on the corrected potential, so the atom may be trapped on the way. That route's top lies 0.60 eV above the site."], "agreement_between_methods": ["The barrier for hopping spans 0.431 eV among these 2 methods, or 75% of their mean size.", "The adsorption energy spans 0.671 eV among these 3 methods, or 16% of their mean size.", "In rev-vdW-DF2 the saddle that is given here for another direction is the lower one, so there it gives the easiest direction's barrier.", "They agree on the sign of each energy that more than one of them gives."], "routes_in_r²SCAN+rVV10": {"barrier for hopping, in the easiest direction": "On the corrected potential the route has 20 moves, of 2.1, 2.6, 0.4, 0.4, 0.2, 0.1, 0.1, 0.9, 0.2, 1.2, 1.4, 0.2, 0.9, 0.1, 0.1, 0.2, 0.4, 0.4, 2.6 and 2.1 Å, and advances by (-3.5, 3.1) Å. A move of under 0.3 Å is the surface's own rearrangement, such as a dimer's flip.", "barrier for hopping, in any other direction": "On the corrected potential the route has 11 moves, of 2.1, 2.6, 0.4, 1.0, 0.1, 2.5, 0.1, 1.0, 0.4, 2.6 and 2.1 Å, and advances by (5.4, 6.3) Å. A move of under 0.3 Å is the surface's own rearrangement, such as a dimer's flip."}, "sites_and_saddles_in_r²SCAN+rVV10": {"lowest site": {"nearest_neighbours_A": "2 Si at 2.55, 2 Si at 2.62, 1 Ti at 2.88, 2 Ti at 2.91", "height_over_the_clean_slab's_outermost_atom_A": 0.84, "most_displaced_atom_of_the_slab": "Si, by 1.29 Å, with its neighbours 1 Si at 2.36, 1 Si at 2.40, 1 Si at 2.48, 1 Si at 2.51, 1 Ti at 2.51, 1 Ti at 2.55, 1 Ti at 2.58, 1 Ti at 2.86 Å", "adatom's_Bader_charge_e": 0.95, "adatom's_Hirshfeld_moment_muB": 0.6, "cell's_moment_muB": 0.12, "change_in_the_work_function_eV": 0.07, "atoms_around_the_adatom_A": "Ti 0.00 0.00 0.00; Si -0.54 -2.21 -1.15; Si 0.54 2.21 -1.15; Si 1.87 -1.54 -0.98; Si -1.87 1.54 -0.99; Ti 0.00 0.00 -2.88; Ti -2.62 -0.82 -0.96; Ti 2.63 0.82 -0.96; Si 1.91 2.00 -3.10; Si -1.91 -2.00 -3.10; Si -2.75 0.51 -3.09; Si 2.75 -0.51 -3.09; Si 0.90 -2.66 -3.11; Si -0.90 2.66 -3.11"}, "saddle of the hop in the easiest direction": {"energy_over_the_lowest_site_eV": 0.788, "nearest_neighbours_A": "1 Si at 2.39, 1 Si at 2.46, 1 Ti at 2.74", "height_over_the_clean_slab's_outermost_atom_A": 1.88, "most_displaced_atom_of_the_slab": "Si, by 0.45 Å", "adatom's_Bader_charge_e": 0.69, "adatom's_Hirshfeld_moment_muB": 1.45, "cell's_moment_muB": 1.11, "change_in_the_work_function_eV": -0.47, "adatom's_rough_share_of_the_motion_along_the_path": 0.75, "atoms_around_the_adatom_A": "Ti 0.00 0.00 0.00; Si 1.19 -0.86 -1.89; Si -1.71 -0.04 -1.76; Ti 0.26 1.86 -2.00; Ti -0.77 -2.71 -1.96; Si 2.88 1.16 -1.84; Si -2.56 2.40 -1.92; Si 0.66 0.55 -4.08"}, "saddle of the hop in another direction": {"energy_over_the_lowest_site_eV": 0.801, "nearest_neighbours_A": "1 Si at 2.44, 1 Si at 2.48, 1 Ti at 2.51", "height_over_the_clean_slab's_outermost_atom_A": 1.79, "most_displaced_atom_of_the_slab": "Si, by 0.25 Å", "adatom's_Bader_charge_e": 0.74, "adatom's_Hirshfeld_moment_muB": 1.32, "cell's_moment_muB": 1.48, "change_in_the_work_function_eV": -0.41, "adatom's_rough_share_of_the_motion_along_the_path": 0.29, "atoms_around_the_adatom_A": "Ti 0.00 0.00 0.00; Si 1.19 -1.25 -1.72; Si -1.69 -0.48 -1.75; Ti 0.32 1.53 -1.96; Si 2.87 0.78 -1.72; Si -2.31 1.94 -1.65; Ti -0.81 -3.10 -1.87; Si 0.65 0.18 -4.01"}, "other site 1": {"energy_over_the_lowest_site_eV": 0.339, "nearest_neighbours_A": "1 Si at 2.43, 1 Si at 2.55, 1 Ti at 2.67", "height_over_the_clean_slab's_outermost_atom_A": 1.69, "most_displaced_atom_of_the_slab": "Si, by 1.33 Å, with its neighbours 1 Si at 2.42, 1 Si at 2.50, 1 Ti at 2.55, 1 Ti at 2.58, 1 Ti at 2.69, 1 Ti at 2.72 Å", "adatom's_Bader_charge_e": 0.96, "adatom's_Hirshfeld_moment_muB": 1.06, "cell's_moment_muB": 1.51, "change_in_the_work_function_eV": -0.21, "atoms_around_the_adatom_A": "Ti 0.00 0.00 0.00; Si 0.83 0.65 -2.19; Si -0.69 2.20 -1.10; Ti 0.66 -1.83 -1.84; Si 2.61 -0.24 -0.80; Si -1.93 -1.11 -1.60; Ti -3.05 1.34 -1.73; Ti 1.81 2.94 -1.73; Si 0.09 -0.51 -4.00"}, "other site 2": {"energy_over_the_lowest_site_eV": 0.486, "nearest_neighbours_A": "1 Si at 2.48, 1 Si at 2.49, 1 Si at 2.58, 1 Ti at 2.68", "height_over_the_clean_slab's_outermost_atom_A": 1.83, "most_displaced_atom_of_the_slab": "Si, by 1.19 Å, with its neighbours 1 Si at 2.36, 1 Si at 2.37, 1 Si at 2.47, 1 Ti at 2.53, 1 Ti at 2.61, 1 Ti at 2.83 Å", "adatom's_Bader_charge_e": 0.85, "adatom's_Hirshfeld_moment_muB": 1.26, "cell's_moment_muB": 0.87, "change_in_the_work_function_eV": -0.4, "atoms_around_the_adatom_A": "Ti 0.00 0.00 0.00; Si 1.50 0.67 -1.86; Si -1.54 0.83 -1.77; Si 1.85 -1.46 -1.06; Ti -0.68 -1.81 -1.85; Ti 0.30 2.86 -1.91; Si -3.34 -1.09 -1.92; Si -1.01 -0.47 -3.99"}, "other site 3": {"energy_over_the_lowest_site_eV": 0.537, "nearest_neighbours_A": "1 Si at 2.45, 1 Si at 2.49, 1 Si at 2.54, 1 Ti at 2.76", "height_over_the_clean_slab's_outermost_atom_A": 1.83, "most_displaced_atom_of_the_slab": "Si, by 1.39 Å, with its neighbours 1 Si at 2.37, 1 Si at 2.45, 1 Si at 2.47, 1 Ti at 2.50, 1 Si at 2.54, 1 Ti at 2.58, 2 Ti at 2.96 Å", "adatom's_Bader_charge_e": 0.86, "adatom's_Hirshfeld_moment_muB": 1.15, "cell's_moment_muB": 2.35, "change_in_the_work_function_eV": -0.41, "atoms_around_the_adatom_A": "Ti 0.00 0.00 0.00; Si -0.69 -1.50 -1.81; Si 1.59 0.49 -1.85; Si 0.41 2.28 -1.03; Ti -1.70 1.11 -1.87; Ti 2.05 -1.94 -1.88; Si -3.31 -1.01 -1.92; Si -1.04 -0.08 -4.00"}, "rearranged structure": {"energy_over_the_lowest_site_eV": -2.736, "nearest_neighbours_A": "1 Si at 2.45, 1 Si at 2.46, 2 Si at 2.59, 1 Si at 2.73, 1 Ti at 2.76, 1 Si at 2.80, 1 Ti at 3.13", "height_over_the_clean_slab's_outermost_atom_A": -0.12, "most_displaced_atom_of_the_slab": "Si, by 3.85 Å, with its neighbours 1 Si at 2.42, 1 Si at 2.47, 1 Si at 2.49, 1 Ti at 2.59, 1 Si at 2.59, 1 Ti at 2.73, 1 Ti at 2.76, 1 Ti at 2.80 Å", "adatom's_Bader_charge_e": 1.17, "adatom's_Hirshfeld_moment_muB": 0.0, "change_in_the_work_function_eV": 0.43, "atoms_around_the_adatom_A": "Ti 0.00 0.00 0.00; Si 1.05 0.39 -2.18; Si -2.46 -0.15 -0.01; Si 2.34 1.09 -0.04; Si 0.44 2.42 0.81; Si -1.52 0.96 -2.06; Ti -0.88 -1.62 -2.05; Si 0.56 -2.74 -0.04; Ti -2.06 2.35 0.07; Ti 3.02 -1.62 0.05; Si 1.83 -2.07 -2.12; Ti 0.16 3.01 -1.98; Ti -2.83 -2.63 0.04"}}, "in_the_other_searches": {"rev-vdW-DF2": {"lowest site": {"nearest_neighbours_A": "1 Si at 2.43, 1 Si at 2.53, 1 Si at 2.68, 1 Ti at 2.68, 1 Si at 2.71", "size_of_the_adatom's_moment_muB": 0.0}, "saddle of the easiest hop": {"nearest_neighbours_A": "1 Si at 2.46, 1 Si at 2.48, 1 Ti at 2.48", "size_of_the_adatom's_moment_muB": 0.0}}, "RPBE": {"lowest site": {"nearest_neighbours_A": "2 Si at 2.55, 2 Si at 2.65, 3 Ti at 2.92", "size_of_the_adatom's_moment_muB": 0.0}, "saddle of the easiest hop": {"nearest_neighbours_A": "1 Si at 2.40, 1 Ti at 2.56", "size_of_the_adatom's_moment_muB": 1.12}}}, "clean_surface": {"work_function_eV": {"r²SCAN+rVV10": 3.84, "rev-vdW-DF2": 4.03, "RPBE": 3.66}, "top_layer's_d_band_centre_from_the_Fermi_level_eV": {"r²SCAN+rVV10": {"Ti": 1.0}}}, "free_atom": {"moment_muB": {"r²SCAN+rVV10": 4.0, "rev-vdW-DF2": 3.5, "RPBE": 3.7}, "note": "Each is that method's lowest state, while the real atom has 2 unpaired electrons (by ASE's table)."}, "notes_on_the_results": {"doubts": ["In rev-vdW-DF2 another search's lowest site relaxed into a rearranged structure, 2.69 eV under its own. So its barriers are those of a metastable adatom.", "In RPBE another search's lowest site relaxed into a rearranged structure, 2.76 eV under its own. So its barriers are those of a metastable adatom.", "RPBE converged on a lower minimum than the one given, which the search's last paths don't include, so it may have missed a lower site.", "The search met a structure in which the atom has gone beneath the surface, or displaced or reacted with its atoms, and which is 2.74 eV lower in r²SCAN+rVV10, 2.72 eV lower in rev-vdW-DF2 and 2.75 eV lower in RPBE. So any barriers are those of a metastable adatom, and the barrier to that structure, which wasn't calculated, may be lower.", "In r²SCAN+rVV10, rev-vdW-DF2 and RPBE a path between sites that is lower than the hop leads down into a rearranged structure, on the corrected potential. It wasn't counted as a hop, so the atom may well sink or react before it hops, and no rates are given.", "The separate search in rev-vdW-DF2 gave a lower barrier for hopping in the easiest direction. Its saddle isn't quite r²SCAN+rVV10's, so the difference may be a missed path's, and not the functional's.", "The separate search in rev-vdW-DF2 gave a lower barrier for hopping in any other direction. Its saddle isn't quite r²SCAN+rVV10's, so the difference may be a missed path's, and not the functional's.", "At the saddle of the hop in the easiest direction an atom far from the adatom has moved by 0.4 Å, so its energy probably depends on the cell's size.", "At the other site 3 an atom far from the adatom has moved by 1.2 Å, so its energy probably depends on the cell's size.", "At the rearranged structure an atom far from the adatom has moved by 0.4 Å, so its energy probably depends on the cell's size."]}, "run_times": ["r²SCAN+rVV10 relaxation of a clean slab (96 atoms): 609 s on 16 vCPUs (AMD EPYC).", "search for sites and paths on the learned potential PET-MAD-S v1.6.0 (97 atoms): 375 s on 8 vCPUs (Intel Xeon).", "r²SCAN+rVV10 single points that steer the search in the DFT code, 99 runs (97 atoms): 92 to 1,744 s each on 16 vCPUs (AMD EPYC, AMD EPYC 9R45, Intel Xeon, Intel Xeon 6975P-C, Intel Xeon Platinum 8488C).", "search for sites and paths on the learned potential PET-MAD-S v1.6.0, corrected to the DFT points so far, 4 runs (97 atoms): 2,685 to 10,539 s each on 8 vCPUs (AMD EPYC).", "r²SCAN+rVV10 points that settle a minimum, and its search for lower states, in the DFT code, 10 runs (97 atoms): 528 to 2,531 s each on 16 vCPUs (AMD EPYC, Intel Xeon, Intel Xeon Platinum 8375C).", "r²SCAN+rVV10 points that settle a saddle, and its search for lower states, in the DFT code, 31 runs (97 atoms): 528 to 4,001 s each on 16 vCPUs (AMD EPYC, AMD EPYC 9755, Intel Xeon, Intel Xeon Platinum 8488C).", "search for sites and paths on the learned potential PET-MAD-S v1.6.0, corrected to the DFT points so far, 30 runs (97 atoms): 814 to 20,244 s each on 16 vCPUs (AMD EPYC, Intel Xeon).", "r²SCAN+rVV10 single point of a clean slab, with the search for lower states, in the DFT code (96 atoms): 622 s on 16 vCPUs (AMD EPYC).", "r²SCAN+rVV10 states of a free atom in the DFT code (1 atoms): 146 s on 8 vCPUs (AMD EPYC).", "r²SCAN+rVV10 single points for the adatom's vibrations in the DFT code, 2 runs (97 atoms): 792 to 1,510 s each on 16 vCPUs (AMD EPYC, AMD EPYC 9755).", "rev-vdW-DF2 relaxation of a clean slab, 2 runs (96 atoms): 63 to 347 s each on 16 vCPUs (AMD EPYC).", "rev-vdW-DF2 single point of a clean slab, with the search for lower states, in the DFT code (96 atoms): 359 s on 16 vCPUs (AMD EPYC).", "rev-vdW-DF2 states of a free atom in the DFT code (1 atoms): 72 s on 8 vCPUs (AMD EPYC).", "rev-vdW-DF2 points that settle a minimum, and its search for lower states, in the DFT code, 8 runs (97 atoms): 363 to 1,599 s each on 16 vCPUs (AMD EPYC, AMD EPYC 9755, Intel Xeon, Intel Xeon 6975P-C).", "rev-vdW-DF2 points that settle a saddle, and its search for lower states, in the DFT code, 17 runs (97 atoms): 510 to 2,176 s each on 16 vCPUs (AMD EPYC, AMD EPYC 9755, Intel Xeon, Intel Xeon 6975P-C).", "rev-vdW-DF2 single points that steer the search in the DFT code, 47 runs (97 atoms): 94 to 932 s each on 16 vCPUs (AMD EPYC, AMD EPYC 9755, Intel Xeon, Intel Xeon 6975P-C).", "RPBE relaxation of a clean slab, 2 runs (96 atoms): 68 to 355 s each on 16 vCPUs (AMD EPYC).", "RPBE single point of a clean slab, with the search for lower states, in the DFT code (96 atoms): 402 s on 16 vCPUs (AMD EPYC).", "RPBE states of a free atom in the DFT code (1 atoms): 65 s on 8 vCPUs (AMD EPYC).", "RPBE points that settle a minimum, and its search for lower states, in the DFT code, 9 runs (97 atoms): 356 to 2,895 s each on 16 vCPUs (AMD EPYC, AMD EPYC 9755, Intel Xeon, Intel Xeon 6975P-C).", "RPBE points that settle a saddle, and its search for lower states, in the DFT code, 19 runs (97 atoms): 214 to 2,682 s each on 16 vCPUs (AMD EPYC, AMD EPYC 9755, Intel Xeon, Intel Xeon 6975P-C).", "RPBE single points that steer the search in the DFT code, 46 runs (97 atoms): 114 to 903 s each on 16 vCPUs (AMD EPYC, AMD EPYC 9755, Intel Xeon, Intel Xeon 6975P-C, Intel Xeon Platinum 8488C).", "rev-vdW-DF2 points that settle a minimum, and its search for lower states, in the DFT code (97 atoms): 51 s on one H100.", "RPBE points that settle a minimum, and its search for lower states, in the DFT code, 2 runs (97 atoms): 52 to 91 s each on one H100."]}